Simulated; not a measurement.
{"formula": "YTiO3", "space_group": "Cc", "property": "dielectric response", "method": {"name": "r²SCAN+U (U = 1.4 eV on Ti) finite displacements for the vibrations and the Born charges, by forces and Berry phases, and HSE06 perturbation theory for the electronic permittivity, at 0 K, in its magnetic order", "program": "dft", "known_error": "In our tests of this method on magnetic insulators in which HSE06 gave a value, most of them with a U, the electronic permittivity was typically 5% from the measured one (12 crystals, whose mean errors reached 10%), and the static one typically 7% (15, many measured at room temperature, whose mean errors reached 21%)."}, "notes": ["Perturbation theory here doesn't take r²SCAN with spin, so the electronic permittivity is HSE06's, on the same structure.", "The indices and the reflectance, at normal incidence, hold well below the gap and above the vibrations, and the polarisability is by Clausius and Mossotti's relation. A single permittivity is a mean over directions, and the single index and the reflectance follow from the mean electronic permittivity. The principal indices are listed lowest first, and the birefringence is their spread.", "Tensors have x along a and y in the plane of a and b, and a Born tensor is that of the atom at its site's listed position, with a row for each direction of the field. An element's sites are numbered in the structure's order.", "The listed frequencies are harmonic, at Γ and transverse, with each degenerate set given once. Stability away from Γ wasn't calculated.", "The static permittivity is for a cell that keeps its shape, so it leaves out any part from a piezoelectric strain.", "The remaining notes are on the crystal's structure and ground state.", "r²SCAN+U can choose the wrong magnetic order, or give one to a crystal that really has none.", "A U can give moments to a compound with one d electron that really has none, as it does the metal SrVO₃, and VO₂, whose ions really pair.", "With a U, an order of the d orbitals can distort a crystal far more than it really does."], "caution": "Some of these results are doubtful; see the notes after them.", "structure": {"cell": {"a": 10.591, "b": 6.117, "c": 11.811, "beta": 90.35}, "sites": [["Y", "4a", 0, 0.0021, 0], ["Y", "4a", 0.1618, 0.4982, 0.4586], ["Y", "4a", 0.3275, 0.0033, 0.0019], ["Ti", "4a", 0.1846, 0.1871, 0.7336], ["Ti", "4a", 0.3304, 0.3902, 0.2338], ["Ti", "4a", 0.4692, 0.1922, 0.734], ["O", "4a", 0.0047, 0.0045, 0.7166], ["O", "4a", 0.0064, 0.345, 0.0734], ["O", "4a", 0.158, 0.492, 0.2585], ["O", "4a", 0.1631, 0.1481, 0.9036], ["O", "4a", 0.1641, 0.193, 0.5625], ["O", "4a", 0.3184, 0.3535, 0.0717], ["O", "4a", 0.3299, 0.0105, 0.2122], ["O", "4a", 0.3444, 0.3228, 0.3923], ["O", "4a", 0.4808, 0.1782, 0.8961]], "relaxed_in": "r²SCAN+U (U = 1.4 eV on Ti)", "starting_structure": "a calculated one from the Alexandria database"}, "values": {"static_permittivity": 20.8, "electronic_permittivity": 5.1, "ionic_permittivity": 15.7, "refractive_index": 2.26, "principal_refractive_indices": [2.116, 2.301, 2.353], "birefringence": 0.237, "reflectance_below_the_gap": 0.149, "electronic_polarisability_Å3_per_formula_unit": 8.79, "static_permittivity_tensor": [[19.0, 0, -1.9], [0, 23.5, 0], [-1.9, 0, 19.9]], "electronic_permittivity_tensor": [[5.28, 0, -0.1], [0, 5.54, 0], [-0.1, 0, 4.49]], "born_charges_e": [{"site": "Y1", "mean": 3.84, "tensor": [[4.18, -0.15, -0.18], [0.09, 3.42, 0.1], [-0.1, 0.15, 3.92]]}, {"site": "Y2", "mean": 3.92, "tensor": [[3.95, 0.04, -0.25], [0.08, 3.74, -0.3], [-0.03, 0.05, 4.06]]}, {"site": "Y3", "mean": 3.98, "tensor": [[3.46, 0.11, 0.01], [-0.14, 4.51, -0.55], [0.02, -0.11, 3.98]]}, {"site": "Ti1", "mean": 3.2, "tensor": [[2.9, -0.09, -0.03], [-0.03, 3.13, 0.18], [-0.33, 0.32, 3.56]]}, {"site": "Ti2", "mean": 3.86, "tensor": [[3.22, -0.14, -0.21], [-0.17, 3.5, 0.21], [-0.11, -0.21, 4.85]]}, {"site": "Ti3", "mean": 4.04, "tensor": [[3.94, -0.15, 0.01], [-0.41, 3.44, -0.13], [-0.17, 0.04, 4.74]]}, {"site": "O1", "mean": -2.23, "tensor": [[-3.38, -1.23, 0.25], [-1.33, -1.82, 0.25], [0.26, 0.01, -1.49]]}, {"site": "O2", "mean": -2.58, "tensor": [[-2.24, -0.04, 0.84], [-0.11, -2.1, 0.47], [0.5, 0.25, -3.42]]}, {"site": "O3", "mean": -2.52, "tensor": [[-3.72, -0.89, 0.31], [-1.69, -2.15, 0.09], [0.31, 0.25, -1.69]]}, {"site": "O4", "mean": -2.54, "tensor": [[-2.34, -0.02, 0.52], [-0.13, -2.25, 0.51], [0.34, 0.34, -3.03]]}, {"site": "O5", "mean": -2.55, "tensor": [[-2.28, -0.06, -0.45], [-0.01, -2.4, -0.04], [-0.24, 0.01, -2.97]]}, {"site": "O6", "mean": -2.61, "tensor": [[-1.93, -0.09, -0.21], [-0.02, -2.26, -0.84], [-0.14, -0.34, -3.63]]}, {"site": "O7", "mean": -2.63, "tensor": [[-1.65, -0.29, -0.07], [0.28, -4.63, 0.34], [0.08, 0.34, -1.62]]}, {"site": "O8", "mean": -2.52, "tensor": [[-1.87, 0.01, -0.08], [0.02, -2.1, 1.05], [-0.14, 0.56, -3.58]]}, {"site": "O9", "mean": -2.65, "tensor": [[-2.24, 0.11, -0.47], [0.18, -2.02, 0.5], [-0.24, 0.19, -3.7]]}], "infrared_active_frequencies_cm-1": [90, 99, 105, 112, 122, 124, 132, 145, 149, 153, 181, 184, 185, 187, 193, 194, 198, 205, 207, 212, 216, 222, 225, 229, 231, 246, 248, 251, 257, 258, 275, 282, 291, 311, 311, 314, 319, 320, 325, 327, 335, 343, 345, 349, 357, 357, 368, 374, 375, 381, 395, 396, 404, 412, 414, 416, 426, 428, 435, 435, 441, 450, 462, 465, 468, 478, 478, 490, 494, 503, 511, 511, 517, 524, 528, 531, 534, 536, 545, 559, 563, 568, 585, 585, 671, 680, 729], "permittivity_that_each_adds": [0.03, 0.22, 0.09, 0.07, 0.1, 0.04, 0.16, 0.57, 0.43, 0.19, 0.41, 0.51, 0.33, 0.26, 0.24, 0.35, 0.0, 0.5, 0.57, 0.86, 0.09, 0.34, 0.27, 0.77, 1.08, 0.11, 0.01, 0.03, 0.0, 0.11, 0.0, 0.55, 0.13, 0.04, 0.0, 0.34, 0.01, 0.14, 0.0, 0.15, 0.07, 0.12, 1.08, 0.01, 0.0, 0.04, 0.14, 0.47, 0.26, 0.08, 0.25, 0.01, 0.02, 0.1, 0.47, 0.12, 0.0, 0.29, 0.01, 0.02, 0.13, 0.2, 0.47, 0.03, 0.04, 0.58, 0.0, 0.04, 0.0, 0.1, 0.02, 0.01, 0.01, 0.11, 0.02, 0.05, 0.01, 0.0, 0.01, 0.05, 0.04, 0.02, 0.02, 0.06, 0.0, 0.0, 0.0], "other_optical_frequencies_cm-1": [], "highest_polar_longitudinal_frequency_cm-1": 748}, "measured": ["Measured on YTiO3 (Pnma): electronic permittivity 3.8 (along b, 25 K, far-infrared ellipsometry).", "Measured on YTiO3 (Pnma): electronic permittivity 4.1 (along a, 25 K, far-infrared ellipsometry).", "Measured on YTiO3 (Pnma): highest zone-centre phonon 650 cm⁻¹ (single crystal, 80 K, polarized Raman scattering).", "Measured on YTiO3 (orthorhombic GdFeO3-type perovskite, Pnma): static permittivity 13.6 (single crystal, along a, 25 K, far-infrared spectroscopic ellipsometry).", "Measured on YTiO3 (orthorhombic GdFeO3-type perovskite, Pnma): static permittivity 17.7 (single crystal, along b, 25 K, far-infrared spectroscopic ellipsometry)."], "ground_state": {"method": "r²SCAN+U", "program": "dft", "energy_above_hull_meV_per_atom": 43, "magnetic_order": "antiferromagnetic", "kind_of_order_is_decided_in_this_method": false}, "notes_on_the_results": {"notes": ["Of the 15.7 that the ions add to the mean permittivity, 1.08 comes from the vibration at 345 cm⁻¹ (kinetic energy 81% O and 11% Y). The lowest vibration that adds 0.1 or more is at 99 cm⁻¹ (78% Y and 16% O), and adds 0.22. The polar vibrations' mean frequency, weighted by what each adds and taken over inverse squares, is 222 cm⁻¹.", "The lowest optical vibration's kinetic energy is 83% Y and 15% O, and the highest one's 74% O and 26% Ti.", "Where the gap without exact exchange is narrow or closed, as it is here, HSE06's electronic permittivity can be far off.", "For comparison, the crystal was relaxed again and calculated wholly in PBEsol, with a U of 4 eV on Ti. Its volume there is 0.5% larger. Its gap on the k-mesh is then 1.82 eV. That gives a mean electronic permittivity of 5.15 and a static one of 19.4, with the lowest vibration at 87 cm⁻¹. That relaxation, and any run in PBEsol with phonons or Berry phases, count in this record's times, but not in its values.", "The remaining notes are on the crystal's structure and ground state.", "The crystal's relaxation began in space group P6_3cm with 30 atoms in the primitive cell, and didn't keep that symmetry.", "The crystal lies 43 meV per atom above another structure of this formula, a measured one (COD 2101923) in space group Pnma.", "The magnetic order is undecided, since the lowest states are too close to rank with confidence."]}, "run_times": {"this_property": ["r²SCAN+U finite-difference Γ-point phonons with their ground state (30 atoms, 60 k-points, spin-polarised): 4.3 h on 16 vCPUs (Intel Xeon).", "r²SCAN+U single point with Berry-phase polarisation, 91 runs (30 atoms, 144 k-points, spin-polarised): 91 s to 6.2 min each on 16 vCPUs, summing to 5.1 h.", "HSE06 single point (30 atoms, 24 k-points, spin-polarised): 17 min on 16 vCPUs (AMD EPYC).", "HSE06 DFPT permittivity and Born charges with their ground state (30 atoms, 24 k-points, further k-points of its own for the field's response, spin-polarised): 40 min on 32 vCPUs (Intel Xeon).", "PBEsol+U single point, 3 runs (30 atoms, spin-polarised): from 23 s (32 k-points) to 64 s (96 k-points) on 16 vCPUs, summing to 1.9 min.", "PBEsol+U search for the lowest filling of the orbitals (30 atoms, 9 k-points, spin-polarised, light settings): 1.8 min on 4 vCPUs (AMD EPYC).", "PBEsol+U relaxation (30 atoms, 32 k-points, spin-polarised, 9 steps): 3.2 min on 16 vCPUs (Intel Xeon).", "PBEsol+U single point with band energies, 3 runs (30 atoms, 96 k-points, spin-polarised): from 59 s (bands at 30 k-points) to 2.4 min (bands at 70 k-points) on 16 vCPUs, summing to 5.7 min.", "PBEsol+U DFPT Γ-point phonons, permittivity and Born charges with their ground state (30 atoms, 50 k-points, further k-points of its own for the field's response, spin-polarised): 50 min on 16 vCPUs (Intel Xeon).", "Together these used 192 vCPU-hours."]}}